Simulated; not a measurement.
{"formula": "ZnTe", "space_group": "F-43m", "property": "a dopant's or impurity's charge states, levels and formation energy", "of": {"defect": "interstitial Ag"}, "series": ["Guests between the atoms in ZnTe (F-43m)", "Ag between the atoms in different crystals"], "results": {"r²SCAN+rVV10": {"method": {"name": "r²SCAN+rVV10 supercell at one k-point, searched from several starting structures in PBEsol, corrected for its size, and set against HSE06's band edges, with the energies of the states that are stable or nearly so from a larger supercell of 128 atoms", "program": "VASP 6.6.1 for the supercells and the alignment of the band edges, and our DFT code for the host's permittivities, gap in HSE06 and competing phases, with our own scripts for the search, the relaxations and the size correction", "known_error": "As it's run here, against 10 measured levels of interstitials (all in Si or Ge), this method was 0.08 eV off on average, or 7% of the gap (18% at worst), where guessing mid-gap is 27% off. Any that it didn't find in the gap (2) count as at its edge. That passed our mark. As it's run here, against 33 measured levels of 4d and 5d metals on a site (21 in Si or Ge), this method was 0.18 eV off on average, or 14% of the gap (35% at worst), and mostly too high, where guessing mid-gap is 26% off. Any that it didn't find in the gap (5) count as at its edge. That passed our mark. The tests of the method as it's run here weren't blind: the calculation, and our rules for which values count, were refined after results on those cases had been seen, though nothing was fitted to them. Formation energies were checked only for 8 interstitial 3d metals in Si, and were 0.43 eV (16%) from measured ones on average, and mostly too low.", "formation_energies": "They are VASP's, all lowered by 0.05 eV, which is our DFT code's difference from it on single points at a charge of +1, each with its own elements. That is because VASP's PAW files here are lighter."}, "values": {"host_band_gap_in_HSE06_eV": 2.32, "stable_charges": [1, -1], "transition_levels": [{"charges": "+1/-1", "above_valence_band_eV": 1.92, "below_conduction_band_eV": 0.41}], "formation_energy_with_fermi_level_at_valence_band_top_eV": {"+1": 0.31, "-1": 4.14}, "formation_energy_with_fermi_level_in_mid_gap_eV": 1.47, "growth_for_these_energies": {"favours_the_defect": "most", "chemical_potentials_from_elements_at_0_K_eV": {"Ag": 0.0}, "in_equilibrium_with": ["elemental Ag"]}}, "bader_charges": {"method": "Bader's partition of r²SCAN+rVV10's density in our DFT code, on VASP's structures and spins, in units of e. They are usually much smaller than formal charges.", "by_the_cell's_charge": {"+1": {"guest": 0.22, "nearest_neighbours": [{"element": "Zn", "count": 4, "mean_charge": 0.59, "in_the_perfect_crystal": 0.6}, {"element": "Te", "count": 6, "mean_charge": -0.57, "in_the_perfect_crystal": -0.6}]}, "−1": {"guest": 0.08, "nearest_neighbours": [{"element": "Zn", "count": 1, "mean_charge": 0.04, "in_the_perfect_crystal": 0.6}, {"element": "Te", "count": 4, "mean_charge": -0.56, "in_the_perfect_crystal": -0.6}]}}}, "second_code": {"method": "Our DFT code repeated the stable states in r²SCAN+rVV10 as single points on VASP's structures and spins, with its own PAW files and its own energies of the elements. It then searched each for a lower electronic state, with the spin free and the atoms held. The structures, the band edges, any change in a larger supercell and any hydrogen-like estimate are taken from the first calculation, so those aren't checked.", "levels_above_valence_band": {"(+1/−1)": {"VASP_eV": 1.92, "dft_eV": 1.93, "difference_as_percent_of_the_gap": 0.8}}, "formation_energy_from_the_elements_in_mid_gap": {"VASP_eV": 1.52, "dft_eV": 1.47, "difference_as_percent": -3.0}, "search_by_charge": {"+1": "It found no state more than 0.05 eV lower.", "−1": "It found no state more than 0.05 eV lower."}}, "g0w0": {"method": "Our DFT code ran G₀W₀ from r²SCAN, without spin–orbit coupling, on the host's own cell, with a k-mesh of 4×4×4, and on the defect's closed shells, with the supercell's 54 sites and one k-point. A closed shell's quasiparticle gives the level with the atoms held, and our own code corrects that for the cell's size, taking its charge as a point. VASP's energy of the relaxation that follows is added where an electron leaves, and subtracted where one arrives. A level that takes several electrons at once is the mean of its steps. These levels weren't converged in the cell's size or checked against measurements, and a d or f level can depend strongly on the functional from which G₀W₀ starts.", "host's_gap_eV": 2.53, "levels": {"(+1/−1)": {"r²SCAN+rVV10's_level_as_percent_of_HSE06's_gap": 82, "G₀W₀'s_level_above_its_valence_band_eV": 2.13, "as_percent_of_its_gap": 84, "steps": [{"from_charge": 1, "to_charge": 0, "G₀W₀'s_level_with_the_atoms_held_eV": 2.55, "r²SCAN+rVV10's_relaxation_energy_eV": 0.14, "change_in_a_larger_supercell_eV": -0.02}, {"from_charge": -1, "to_charge": 0, "G₀W₀'s_level_with_the_atoms_held_eV": 1.73, "r²SCAN+rVV10's_relaxation_energy_eV": 0.17, "change_in_a_larger_supercell_eV": -0.02, "doubt": "The guest has a host atom's site at a charge of −1 but not at 0, so this relaxation energy includes that rearrangement."}]}}}}, "HSE06": {"method": {"name": "HSE06 supercell at one k-point, with the atoms relaxed from where r²SCAN+rVV10 left them after a search in PBEsol, and corrected for its size, with r²SCAN+rVV10's changes of energy in a larger supercell of 128 atoms", "program": "Our DFT code, after the semilocal runs in VASP 6.6.1, with our own scripts for the search, the relaxations and the size correction", "known_error": "As it's run here, against 9 measured levels of interstitials (all in Si or Ge), this method was 0.13 eV off on average, or 12% of the gap (28% at worst), where guessing mid-gap is 26% off. Any that it didn't find in the gap (2) count as at its edge. That missed our pass mark, since it lacked over a fifth of the levels. It gave no value for 1 more. As it's run here, against 33 measured levels of 4d and 5d metals on a site (21 in Si or Ge), this method was 0.12 eV off on average, or 10% of the gap (32% at worst), and mostly too high, where guessing mid-gap is 26% off. Any that it didn't find in the gap (6) count as at its edge. That passed our mark. The tests of the method as it's run here weren't blind: the calculation, and our rules for which values count, were refined after results on those cases had been seen, though nothing was fitted to them."}, "values": {"host_band_gap_eV": 2.32, "stable_charges": [1, -1], "transition_levels": [{"charges": "+1/-1", "above_valence_band_eV": 2.01, "below_conduction_band_eV": 0.31}]}}, "DD-RSH-CAM": {"method": {"name": "DD-RSH-CAM supercell at one k-point, with the atoms relaxed from where r²SCAN+rVV10 left them after a search in PBEsol, and corrected for its size, with r²SCAN+rVV10's changes of energy in a larger supercell of 128 atoms", "program": "Our DFT code, after the semilocal runs in VASP 6.6.1, with our own scripts for the search, the relaxations and the size correction", "known_error": "As it's run here, against 9 measured levels of interstitials (all in Si or Ge), this method was 0.23 eV off on average, or 20% of the gap (54% at worst), and mostly too high, where guessing mid-gap is 26% off. Any that it didn't find in the gap (2) count as at its edge. That missed our pass mark, since it lacked over a fifth of the levels. It gave no value for 1 more. As it's run here, against 31 measured levels of 4d and 5d metals on a site (21 in Si or Ge), this method was 0.17 eV off on average, or 13% of the gap (32% at worst), and mostly too high, where guessing mid-gap is 25% off. Any that it didn't find in the gap (6) count as at its edge. That passed our mark. It gave no value for 2 more. The tests of the method as it's run here weren't blind: the calculation, and our rules for which values count, were refined after results on those cases had been seen, though nothing was fitted to them."}, "values": {"host_band_gap_eV": 2.81, "stable_charges": [1, -1], "transition_levels": [{"charges": "+1/-1", "above_valence_band_eV": 2.32, "below_conduction_band_eV": 0.49}]}}}, "agreement": "The functionals r²SCAN+rVV10, HSE06 and DD-RSH-CAM agree that this defect can turn positive (a donor level) or negative (an acceptor level), and that it is stable at a charge of +1 and −1. A level counts here however deep it is, and needn't dope the crystal. The one level that can be compared is (+1/−1): r²SCAN+rVV10, HSE06 and DD-RSH-CAM put it 83%, 87% and 83% of the way up their gaps, and differ by 4% of the gap. These results aren't independent: the hybrids start from r²SCAN+rVV10's structures and spins, or from each other's, and try no other charge, and r²SCAN+rVV10 takes HSE06's band edges.", "formation_energy_from_the_elements_in_mid_gap": {"about": "The guest comes from its element at 0 K, and any atom that it replaces returns to its own, so no compound limits their chemical potentials. The Fermi level is in the middle of HSE06's gap, and each method has its own lowest charge there. The elements have r²SCAN's structures and magnetic orders in each method, but for weak moments and moves worth under 0.05 eV, and any change that r²SCAN found in a larger supercell is added in each. Unless it's noted otherwise, the r²SCAN and rev-vdW-DF2 values are VASP's, shifted by our DFT code's difference from it on single points in r²SCAN. The HSE06 value comes from the same code and supercells as its levels, with no dispersion forces. The rev-vdW-DF2 value comes from single points in VASP on r²SCAN's structures and spins, at each charge within 0.5 eV of the lowest in r²SCAN. HSE06's and rev-vdW-DF2's formation energies haven't been checked against measurements.", "r²SCAN+rVV10": {"program": "VASP, shifted towards our DFT code", "charge": 1, "energy_eV": 1.47}, "HSE06": {"program": "our DFT code", "charge": 1, "energy_eV": 1.45, "by_charge_with_fermi_level_at_valence_band_top_eV": {"+1": 0.29, "−1": 4.32}}, "rev-vdW-DF2": {"program": "VASP, shifted towards our DFT code", "charge": 1, "energy_eV": 1.49}, "agreement": {"on_the_sign": "they agree", "spread_eV": 0.04, "spread_as_percent_of_the_mean_size": 3}}, "explaining_quantities": {"about": "These are for the first supercell, and the charges that came out stable, except those whose energy is only an estimate. Each functional relaxes from the last one's structure, and stops once it's predicted to gain under 8 meV more (16 in r²SCAN, after its first step), so distances may be a few hundredths of an Å off its own minimum, or still the last one's. One k-point can split bonds that should be equal, by as much as 6% for a soft centre in a narrow gap, and so a splitting of that size doesn't show a real distortion. A guest's move off its site may be false too. Orbitals are Kohn–Sham ones at the supercell's one k-point, which misses the band edges, and count from that functional's own valence-band top with no correction for the cell's charge, so they aren't transition levels. The nearest atoms needn't all be bonded.", "host_band_edges_on_r²SCAN+rVV10's_structure_with_the_mean_potentials_aligned": {"r²SCAN+rVV10": {"valence_band_top_eV": 0.0, "conduction_band_bottom_eV": 1.84}, "HSE06": {"valence_band_top_eV": -0.28, "conduction_band_bottom_eV": 2.05}}, "host_static_permittivity_in_r²SCAN_principal_values": [10.3, 10.3, 10.3], "r²SCAN+rVV10": {"moments_and_shares": "within VASP's atomic spheres", "by_charge": {"+1": {"no_atom_moved_in_this_functional": true, "nearest_atoms_Å": {"Zn": [2.72, 2.73, 2.73, 2.74], "Te": [3.05, 3.06, 3.07, 3.08, 3.09, 3.1]}, "largest_move_of_a_host_atom_Å": 0.11, "the_cell's_moment_μB": 0, "highest_filled_orbital": {"eV": -0.12, "percent_on_the_guest": 1}, "lowest_empty_orbital": {"eV": 2.08, "percent_on_the_guest": 34}}, "-1": {"nearest_atoms_Å": {"Zn": [2.66], "Te": [2.66, 2.77, 2.8, 2.82]}, "largest_move_of_a_host_atom_Å": 2.46, "the_cell's_moment_μB": 0, "highest_filled_orbital": {"eV": 1.23, "percent_on_the_guest": 4}, "lowest_empty_orbital": {"eV": 2.5, "percent_on_the_guest": 1}}}}, "HSE06": {"moments_and_shares": "Hirshfeld's and Voronoi's, in our DFT code", "by_charge": {"+1": {"nearest_atoms_Å": {"Zn": [2.75, 2.75, 2.75, 2.76], "Te": [3.05, 3.06, 3.07, 3.08, 3.09, 3.09]}, "largest_move_of_a_host_atom_Å": 0.13, "the_cell's_moment_μB": 0, "highest_filled_orbital": {"eV": -0.15, "percent_on_the_guest": 1}, "lowest_empty_orbital": {"eV": 2.64, "percent_on_the_guest": 24}}, "-1": {"nearest_atoms_Å": {"Te": [2.65, 2.76, 2.81, 2.82], "Zn": [2.67]}, "largest_move_of_a_host_atom_Å": 2.44, "the_cell's_moment_μB": 0, "highest_filled_orbital": {"eV": 1.45, "percent_on_the_guest": 2}, "lowest_empty_orbital": {"eV": 3.04, "percent_on_the_guest": 1}}}}, "DD-RSH-CAM": {"moments_and_shares": "Hirshfeld's and Voronoi's, in our DFT code", "by_charge": {"+1": {"nearest_atoms_Å": {"Zn": [2.76, 2.77, 2.77, 2.78], "Te": [3.04, 3.05, 3.06, 3.07, 3.08, 3.08]}, "largest_move_of_a_host_atom_Å": 0.15, "the_cell's_moment_μB": 0, "highest_filled_orbital": {"eV": -0.16, "percent_on_the_guest": 1}, "lowest_empty_orbital": {"eV": 2.99, "percent_on_the_guest": 24}}, "-1": {"nearest_atoms_Å": {"Te": [2.65, 2.76, 2.81, 2.82], "Zn": [2.68]}, "largest_move_of_a_host_atom_Å": 2.43, "the_cell's_moment_μB": 0, "highest_filled_orbital": {"eV": 1.63, "percent_on_the_guest": 2}, "lowest_empty_orbital": {"eV": 3.44, "percent_on_the_guest": 1}}}}}, "structure": {"host": {"relaxed_in": "r²SCAN+rVV10", "relaxed_by": "our DFT code", "cell": {"a": 6.081}, "sites": [["Zn", "4a", 0, 0, 0], ["Te", "4c", 0.25, 0.25, 0.25]], "starting_structure": "a measured one from the Crystallography Open Database"}, "defect_in_r²SCAN+rVV10": {"supercell_vectors_Å": [[9.122, 0.0, -9.122], [0.0, 9.122, -9.122], [9.122, 9.122, 0.0]], "the_16_nearest_atoms_from_the_guest_by_charge_Å": {"+1": [["Zn", -1.57, -1.58, 1.57], ["Zn", -1.56, 1.56, -1.59], ["Zn", 1.59, 1.57, 1.56], ["Zn", 1.58, -1.59, -1.58], ["Te", 0.01, 3.05, -0.02], ["Te", 0.02, -0.02, 3.06], ["Te", -3.07, -0.03, -0.03], ["Te", 3.08, -0.02, 0.0], ["Te", 0.0, -0.03, -3.09], ["Te", 0.0, -3.1, -0.01], ["Zn", -4.56, 1.52, 1.52], ["Zn", -1.53, 1.52, 4.56], ["Zn", -1.53, 4.56, 1.53], ["Zn", 1.56, 4.56, -1.56], ["Zn", 1.56, -1.57, 4.56], ["Zn", 4.59, 1.52, -1.55]], "-1": [["Zn", 1.52, -1.6, 1.49], ["Te", -1.54, 1.49, -1.57], ["Te", 1.64, 1.52, 1.63], ["Te", -1.5, -1.68, 1.67], ["Te", 1.69, -1.67, -1.52], ["Zn", -2.95, 2.94, 0.04], ["Zn", 0.08, 2.94, -2.98], ["Zn", -2.99, -0.09, -3.02], ["Zn", 3.04, -0.25, 3.02], ["Zn", -2.92, -3.16, 0.11], ["Zn", 0.12, 2.94, 3.15], ["Zn", 3.17, 2.94, 0.1], ["Zn", -2.94, -0.12, 3.17], ["Zn", 0.14, -3.17, -2.94], ["Zn", 3.19, -0.12, -2.96], ["Zn", 0.13, -3.16, 3.14]]}}}, "notes": {"on all the methods": ["Charges from +3 to −3 were calculated, in a supercell of 54 atoms whose images lie 12.9 Å apart. There, at one mean-value k-point, away from Γ, VASP relaxed 102 defect structures with PBEsol, and then, with r²SCAN+rVV10, the best at each charge that the defect held. A relaxation stops, often at its first step in the second functional, once it is predicted to gain under 4 meV more in the first or 8 meV in the second (16 after its first step), and that gain is counted. One that runs out of steps may have up to 50 meV left. The size correction (after Kumagai and Oba) uses a static permittivity of 10.3. Of the structures in PBEsol, 72 began from random places, at charges of +1, 0 and −1, and one of these came to no usable end. An earlier best structure at each such charge was also relaxed further in PBEsol, towards a tolerance of 0.2 meV. Where PBEsol left other forms near the best there, the lowest few were relaxed in r²SCAN+rVV10 too. Last, four in PBEsol began from the best structure of a nearby charge. That stage, with its finds carried to nearby charges, lowered the first supercell's own state by 0.84 eV at −1.", "Only its likeliest places and some random ones were calculated, so a lower one may have been missed.", "A guest that takes a host atom's site, and leaves that atom between the others, can count as this defect too, but the search often misses such forms. The values aren't compared with those of the two as separate defects, which may cost less.", "At a charge of −1 it has in effect taken one Zn's site in the first supercell, so the atom without a site is the host's.", "Only the nearest neighbours are listed, so longer bonds may be left out.", "Every value leaves out spin–orbit coupling, which in r²SCAN+rVV10 narrows the host's gap by 0.27 eV (15%).", "The host was relaxed with its symmetry kept. On a coarser k-mesh that both codes took, VASP's gap with the supercell's PAW files differs from our DFT code's in HSE06 by −0.140 eV (−6.0%), and in DD-RSH-CAM by −0.109 eV (−3.9%). The conduction-band bottom is set by our DFT code's gap, so depths below it from VASP's cells would change by as much against VASP's own.", "DD-RSH-CAM's share of exact exchange comes from the electronic permittivity in r²SCAN, and wasn't made self-consistent. Fitted to the screening in the random-phase approximation on r²SCAN's bands, its inverse range is 1.19 Å⁻¹.", "The search can still miss a lower structure. In 91 settled defects of a random sample, twelve further random starting structures at each charge that they held lowered the least energy at some Fermi level by over 0.1 eV in 11, in r²SCAN's first supercell. The median of those falls was 0.4 eV (17% of the gap), and the largest 1.9 eV. Counting unstable charges too, 27 of 424 states fell by over 0.1 eV. This record's search had one more round than was tested there, and how often that still misses a structure wasn't measured.", "To scale any error here, 0.1 eV is 4.3% of this crystal's gap in HSE06. The tests and other runs of ours that the methods' notes cite mostly used earlier builds of the programs."], "on r²SCAN+rVV10": ["Aligned by the mean electrostatic potential, HSE06's valence-band top lies 0.28 eV below r²SCAN+rVV10's, and its conduction-band bottom 0.21 eV above r²SCAN+rVV10's, whose gap is 1.84 eV with the supercell's settings. Unless it is said below, a deep level stays put while those edges move, so its depth changes by that edge's shift.", "With r²SCAN+rVV10, VASP also relaxed the states that are stable or nearly so in a larger supercell, of 128 atoms whose images lie 17.2 Å apart, and corrected them likewise. That changed their energies by 0.00 eV at +1, −0.02 eV at 0, +0.01 eV at 0 with the electron trapped and −0.05 eV at −1. The results include those changes, while the structures and the relaxation that follows a capture are the first cell's. Any other charge takes the change of the nearest one that was repeated without a trapped carrier. Counting from the valence-band top, the first cell alone gave (+1/−1) at 1.94 eV.", "The level (+1/−1) takes more than one electron at once (negative U), and there the charge 0 lies 0.22 eV higher with its electron self-trapped (and its self-interaction taken out).", "At a charge of +1, it has 4 Zn at 2.73 Å and 6 Te at 3.05 to 3.10 Å. At a charge of −1, it has 1 Zn at 2.66 Å and 4 Te at 2.66 to 2.82 Å, and one Zn atom has moved 2.5 Å away from it.", "The following capture's numbers are only for information, and aren't settled, since one of its two states is never stable. At a charge of 0 the defect can capture a hole from the valence-band top, which frees 2.14 eV. The atoms then move, by 2.8 amu^½ Å in mass-weighted distance, and give 0.19 eV to phonons, so the emission peaks at 1.94 eV. Of that relaxation, 0.06 eV is the correction for the cell's size, mostly for the ions' polarisation beyond it. The motion and its forces are only those within the cell. By the forces that set off that motion, the phonons' mean energy is 20 meV, and so the Huang–Rhys factor is 9.7. That makes the band 0.15 eV wide at half its height in the cold, and 0.24 eV at 300 K. The two states' parabolas cross 4.9 eV up, which is the classical barrier to capture without light. Any error in HSE06's gap passes into these energies. This capture is at the level (+1/0), 2.14 eV above the valence-band top and 0.19 eV below the conduction-band bottom. That isn't among the levels above, since the state at a charge of 0 misses being stable by 0.22 eV where it comes nearest. In that state the electron traps itself. 35% of its orbital is on one Ag. The Ag's 4 bonds to Zn, of 2.73 Å, shorten by between 0.04 and 0.10 Å.", "Where Ag has a partly filled d or f shell, its levels are less sure, since r²SCAN misplaces such a shell.", "With the Fermi level at the valence-band top, the formation energy is 2.45 eV at a charge of 0, 8.31 eV at −2 and 11.88 eV at −3. By these runs those charges are never stable, and in a larger cell the defect may not keep −2 and −3.", "The chemical potentials rest on energies at 0 K in r²SCAN+rVV10, by our DFT code, of the elements, the host and any competing phases, each relaxed within its symmetry and searched for lower magnetic states in small cells. Those phases were picked from lists of known and predicted crystals by earlier calculations and learned potentials' estimates, so one may have been missed. Unmeasured cells that seem to be only the host with a little of the guest weren't counted."], "on HSE06": ["Our DFT code then relaxed the perfect cell and six of the defect's structures in HSE06, on the same lattice but without dispersion forces. The perfect cell's atoms hardly moved. The valence-band top is the perfect cell's highest level, moved by HSE06's step from its k-point to the true top, and the gap of 2.3 eV is HSE06's by our DFT code.", "At each structure's end our DFT code searched for a lower electronic state, with the net spin free. The atoms were held in that search, so it can miss a state that is lower only once they have moved. For the states that count it found none more than 0.03 eV lower.", "With r²SCAN+rVV10, VASP also relaxed the states that are stable or nearly so in a larger supercell, of 128 atoms whose images lie 17.2 Å apart, and corrected them likewise. That changed their energies by 0.00 eV at +1, +0.01 eV at 0 and −0.05 eV at −1. HSE06 wasn't run in that cell, and its energies at those charges are given the same changes. Any other charge takes the change of the nearest one that was repeated without a trapped carrier. Where its own electron is spread and not trapped, that state takes the change of the one without it.", "As the Fermi level rises through the gap, the defect's charge goes from +1 to −1. (+1/−1) lies 2.01 eV above the valence-band top and 0.31 eV below the conduction-band bottom. It takes more than one electron at once (negative U), and there the charge 0 lies 0.30 eV higher by a hydrogen-like estimate.", "Counting from the valence-band top, the study from r²SCAN+rVV10's energies, in the same gap, has (+1/−1) at 1.92 eV.", "At a charge of +1, it has 4 Zn at 2.75 Å and 6 Te at 3.05 to 3.09 Å. At a charge of −1, it has 4 Te at 2.65 to 2.82 Å and 1 Zn at 2.67 Å, and one Zn atom has moved 2.4 Å away from it.", "The defect's own relaxation in HSE06 gained 0.01 eV at +1, 0.01 eV at 0, 0.01 eV at −1, 0.02 eV at −2 and 0.02 eV at −3.", "Where Ag has a partly filled d or f shell, its levels are less sure, since its starting structures and spins come from semilocal functionals, and a hybrid too can misplace such a shell."], "on DD-RSH-CAM": ["Our DFT code then relaxed the perfect cell and six of the defect's structures in DD-RSH-CAM, on the same lattice but without dispersion forces. The perfect cell's atoms hardly moved. The valence-band top is the perfect cell's highest level, moved by DD-RSH-CAM's step from its k-point to the true top, and the gap of 2.8 eV is DD-RSH-CAM's by our DFT code. DD-RSH-CAM's share of exact exchange falls from 100% at short range to 13% at long range, which is the inverse of the crystal's electronic permittivity, and is half way between at 0.4 Å.", "At each structure's end our DFT code searched for a lower electronic state, with the net spin free. The atoms were held in that search, so it can miss a state that is lower only once they have moved. For the states that count it found none more than 0.03 eV lower.", "With r²SCAN+rVV10, VASP also relaxed the states that are stable or nearly so in a larger supercell, of 128 atoms whose images lie 17.2 Å apart, and corrected them likewise. That changed their energies by 0.00 eV at +1, +0.01 eV at 0 and −0.05 eV at −1. DD-RSH-CAM wasn't run in that cell, and its energies at those charges are given the same changes. Any other charge takes the change of the nearest one that was repeated without a trapped carrier. Where its own electron is spread and not trapped, that state takes the change of the one without it.", "As the Fermi level rises through the gap, the defect's charge goes from +1 to −1. (+1/−1) lies 2.32 eV above the valence-band top and 0.49 eV below the conduction-band bottom. It takes more than one electron at once (negative U), and there the charge 0 lies 0.27 eV higher.", "Counting from the valence-band top, the study from r²SCAN+rVV10's energies, in HSE06's gap of 2.3 eV, has (+1/−1) at 1.92 eV. That puts (+1/−1) 0.41 eV below HSE06's conduction-band bottom.", "At a charge of +1, it has 4 Zn at 2.77 Å and 6 Te at 3.04 to 3.08 Å. At a charge of −1, it has 4 Te at 2.65 to 2.82 Å and 1 Zn at 2.68 Å, and one Zn atom has moved 2.4 Å away from it.", "The defect's own relaxation in DD-RSH-CAM gained 0.02 eV at +1, 0.02 eV at 0, 0.03 eV at −1, 0.02 eV at −2 and 0.03 eV at −3.", "The following capture's numbers are only for information, and aren't settled, since one of its two states isn't counted as stable. At a charge of −1 the defect can capture a hole from the valence-band top, which frees 2.05 eV. The atoms then rearrange, by 32.5 amu^½ Å in mass-weighted distance, and give 0.21 eV to phonons, so the emission peaks at 1.84 eV. Of that relaxation, 0.05 eV is the correction for the cell's size, mostly for the ions' polarisation beyond it. The motion and its forces are only those within the cell. An atom moves by 1.5 Å or more, even to the nearest copy of the final structure. By the forces that set off that motion, the phonons' mean energy is 22 meV, and so the Huang–Rhys factor is 9.4. That makes the band 0.16 eV wide at half its height in the cold, and 0.25 eV at 300 K. The two states' parabolas cross 4.0 eV up, which is the classical barrier to capture without light. Any error in DD-RSH-CAM's gap passes into these energies. This capture is at the level (0/−1), 2.05 eV above the valence-band top and 0.76 eV below the conduction-band bottom. That isn't among the levels above, since the state at a charge of 0 misses being stable by 0.27 eV where it comes nearest. In that state, with one unpaired electron, it has 4 Zn at 2.66 to 2.71 Å and 6 Te at 3.03 to 3.18 Å. The guest has a host atom's site at a charge of −1 but not at 0, so the zero-phonon line and any relaxation energy include that rearrangement, which a capture may not bring about.", "Where Ag has a partly filled d or f shell, its levels are less sure, since its starting structures and spins come from semilocal functionals, and a hybrid too can misplace such a shell."]}, "run_times": ["HSE06 single point, with a search for lower states, in our DFT code (54 atoms): 16 s on one H200.", "HSE06 relaxation, with a search for lower states, in our DFT code (54 atoms): 15 s on one H200.", "HSE06 band edges of the host in our DFT code (2 atoms): 9 s on 16 vCPUs (AMD EPYC).", "HSE06 relaxation, with a search for lower states, in our DFT code, 6 runs (55 atoms): 285 to 1,678 s each on 8 vCPUs (AMD EPYC, Intel Xeon).", "DD-RSH-CAM single point, with a search for lower states, in our DFT code (54 atoms): 28 s on one H100.", "DD-RSH-CAM relaxation, with a search for lower states, in our DFT code (54 atoms): 15 s on one H200.", "DD-RSH-CAM band edges of the host in our DFT code (2 atoms): 7 s on 16 vCPUs (AMD EPYC).", "DD-RSH-CAM relaxation, with a search for lower states, in our DFT code, 7 runs (55 atoms): 412 to 682 s each on 8 vCPUs (AMD EPYC).", "DD-RSH-CAM single point, with a search for lower states, in our DFT code (55 atoms): 403 s on 8 vCPUs (AMD EPYC).", "HSE06 single point of a reference in our DFT code (1 atoms): 9 s on 8 vCPUs (AMD EPYC).", "r²SCAN+rVV10 single point, with a search for lower states, in our DFT code, 3 runs (54 to 55 atoms): 41 to 71 s each on 8 vCPUs (AMD EPYC).", "r²SCAN+rVV10 single point of a reference in our DFT code (1 atoms): 4 s on 8 vCPUs (AMD EPYC).", "G₀W₀ of the host in our DFT code (2 atoms): 14 s on 16 vCPUs (AMD EPYC).", "G₀W₀ of a doped supercell in our DFT code, 2 runs (55 atoms): 91 to 177 s each on 16 vCPUs (Intel Xeon)."]}